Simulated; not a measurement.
{"formula": "Sr16Cu8O23", "space_group": "P-1", "property": "magnetic ground state among collinear orders", "method": {"name": "r²SCAN+U (U = 3 eV on Cu)", "program": "dft", "known_error": "It can choose the wrong order, or give one to a crystal that really has none, and on three antiferromagnets of divalent Cu in our tests, r²SCAN with a U made the strongest coupling 1.3 to 1.9 times the measured one. Its competing phases and elements may have used one too. Put on one zero, their energies agreed within 0.13 meV per atom in nine of ten, but about one magnetic run in fifty ended in another state."}, "notes": ["The moments are spins alone, and a site's is that within a sphere whose radius is about 0.4 of its atom's shortest bond.", "A label such as Cu1 counts that element's sites, in the structure's order.", "In our tests on ten oxides and oxychlorides of divalent Cu, the gap in r²SCAN with a U missed measured ones by 0.4 eV on average, and was from 1.0 too narrow to 0.4 too wide."], "caution": "Some of these results are doubtful; see the notes after them.", "structure": {"cell": {"a": 6.855, "b": 10.116, "c": 11.225, "alpha": 106.46, "beta": 98.05, "gamma": 106.12}, "sites": [["Sr", "2i", 0.0304, 0.741, 0.3745], ["Sr", "2i", 0.0922, 0.3862, 0.3776], ["Sr", "2i", 0.1549, 0.863, 0.1252], ["Sr", "2i", 0.2056, 0.5095, 0.1283], ["Sr", "2i", 0.2824, 0.9918, 0.8741], ["Sr", "2i", 0.3409, 0.6419, 0.8713], ["Sr", "2i", 0.4057, 0.1138, 0.6258], ["Sr", "2i", 0.4652, 0.7615, 0.6227], ["Cu", "2i", 0.0672, 0.0658, 0.3766], ["Cu", "2i", 0.1869, 0.1861, 0.1256], ["Cu", "2i", 0.3223, 0.321, 0.8793], ["Cu", "2i", 0.4397, 0.4383, 0.6274], ["O", "1a", 0, 0, 0], ["O", "2i", 0.0478, 0.7373, 0.874], ["O", "2i", 0.1049, 0.4034, 0.8848], ["O", "2i", 0.1149, 0.1154, 0.7452], ["O", "2i", 0.1686, 0.8555, 0.622], ["O", "2i", 0.2054, 0.5158, 0.6256], ["O", "2i", 0.2541, 0.2521, 0.5024], ["O", "2i", 0.3023, 0.9859, 0.3756], ["O", "2i", 0.3253, 0.6392, 0.3726], ["O", "2i", 0.3734, 0.374, 0.2479], ["O", "2i", 0.4188, 0.1064, 0.1256], ["O", "2i", 0.4449, 0.7459, 0.1152]], "relaxed_in": "r²SCAN+U (U = 3 eV on Cu)", "starting_structure": "a calculated one from the Materials Project"}, "values": {"magnetic_order": "antiferromagnetic", "kind_of_order_is_decided_in_this_method": true, "net_moment_μB_per_formula_unit": 0.0, "site_moments_μB": {"Cu1": [0.54, -0.54], "Cu2": [0.54, -0.54], "Cu4": [0.53, -0.53], "O2": [0.08, -0.08], "O4": [0.11, -0.11], "O5": [0.09, -0.09], "O6": [0.08, -0.08], "O8": [0.09, -0.09], "O9": [0.08, -0.08], "O11": [0.08, -0.08]}, "list_of_orders": [{"order": "the ground state's order (spins opposed in all of the Cu1–Cu2 pairs at 3.48 Å, all of the Cu1–Cu1 pairs at 3.53 Å, all of the Cu2–Cu2 pairs at 3.90 Å, all of the Cu2–Cu4 pairs at 3.90 Å, all of the Cu1–Cu4 pairs at 3.91 Å, all of the Cu1–Cu1 pairs at 6.85 Å and none at 6.88 Å)", "energy_meV_per_magnetic_atom": -128}, {"order": "spins opposed in all of the Cu1–Cu2 pairs at 3.48 Å, all of the Cu1–Cu1 pairs at 3.53 Å, all of the Cu2–Cu2 pairs at 3.90 Å, all of the Cu2–Cu4 pairs at 3.90 Å, all of the Cu1–Cu4 pairs at 3.91 Å, none of the Cu1–Cu1 pairs at 6.85 Å and all at 6.88 Å", "energy_meV_per_magnetic_atom": -127}, {"order": "spins opposed in none of the Cu1–Cu2 pairs at 3.48 Å, none of the Cu1–Cu1 pairs at 3.53 Å, all of the Cu2–Cu2 pairs at 3.90 Å, all of the Cu2–Cu4 pairs at 3.90 Å, all of the Cu1–Cu4 pairs at 3.91 Å, none of the Cu1–Cu1 pairs at 6.85 Å and none at 6.88 Å", "energy_meV_per_magnetic_atom": -127}, {"order": "parallel spins", "energy_meV_per_magnetic_atom": 0}]}, "ground_state": {"method": "r²SCAN+U", "program": "dft", "energy_above_hull_meV_per_atom": 13}, "notes_on_the_results": {"notes": ["By their coarse meshes of k-points, the list's energies can be several meV off.", "The lowest calculated mixture of competing phases rests on the fitted energy of Cu, with which that metal's compounds are usually off by 0.1 eV for each of its atoms, and seldom by over 0.3. Alloys and other metal-rich compounds of Cu are left out in r²SCAN+U, and one of them might lower the mixture.", "Spins are opposed in all of the Cu1–Cu2 pairs at 3.48 Å and in all of the Cu1–Cu1 pairs at 3.52 Å. The spins form alternating (001) layers, 2.6 Å apart. The pairs that O bridges at over 140° are Cu–O–Cu at 3.91 Å (179 to 180°), all opposed.", "This is the lowest state found from 44 collinear starts. The list's distances and energies, per magnetic atom, are from rougher runs with fewer k-points, on the structure relaxed from parallel spins. With the two compared states relaxed and with the full k-points, this state lies 132 meV per magnetic atom below parallel spins. The list leaves out further states, from −127 up. The atoms that count as magnetic here are 3/4 of the Cu.", "The electrons with a U may settle in several states, and this is the lowest that a search found in this cell."]}}